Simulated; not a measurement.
{"formula": "LaP", "space_group": "Fm-3m", "property": "relaxed structure and ground state", "method": {"name": "PBEsol", "program": "VASP 6.6.1", "in_general": "The crystal is relaxed with density functional theory in VASP, a plane-wave PAW code, using PBEsol, a GGA functional, with spin. DFT starts from a learned potential's guess (PET-MAD or PET-OMat) where that lies near the starting structure, and from the starting structure too where the guess goes far. A few collinear magnetic orders are tried wherever a moment survives, and the relaxation keeps the starting symmetry unless such an order lowers it. All this is at 0 K, for perfectly ordered crystals, without zero-point energy, spin–orbit coupling, a Hubbard U or long-range dispersion forces. VASP gives the energies, forces and stresses, and our own optimiser moves the atoms and the cell, with the stress corrected for the finite cutoff."}, "values": {"volume_Å3_per_atom": 26.7, "density_g_per_cm3": 5.28, "formation_energy_eV_per_atom": -1.559, "band_gap_eV": 0.0, "magnetic_order": "none"}, "structure": {"cell": {"a": 5.978}, "sites": [["La", "4a", 0, 0, 0], ["P", "4b", 0.5, 0.5, 0.5]], "relaxed_in": "PBEsol", "starting_structure": "a measured one from the Crystallography Open Database", "before_relaxation": {"space_group": "Fm-3m", "cell": {"a": 6.025}, "sites": [["La", "4a", 0, 0, 0], ["P", "4b", 0.5, 0.5, 0.5]]}}, "measured": ["Measured at an unlisted temperature: a = 6.025 Å (Meng and Ren, Journal of Solid State Chemistry 95, 346, 1991; COD 1538844). The relaxed volume is 2.3% smaller."], "notes_on_the_results": {"notes": ["Relaxed LaP: space group Fm-3m, 2 atoms in the primitive cell, 26.70 Å³ per atom, 5.28 g/cm³", "Neighbours: La has 6 P at 2.99 Å [LaP₆ octahedron]. P has 6 La at 2.99 Å.", "Formation energy: −1.559 eV per atom, from double hcp La (space group P6_3/mmc) and black P (space group Cmce; measured enthalpies usually start from red P or else from white P, which lies higher).", "Magnetism: no moments. No lower state came from starting with parallel spins.", "Band gap (PBEsol): none, as the valence and conduction bands overlap, by at least 0.22 eV. The density of states at the Fermi level, averaged over about 0.1 eV, is 0.08 per eV per atom."]}, "run_times": {"this_calculation": ["VASP, PBEsol single point, 3 runs (2 atoms, light settings): from 6 s (9×9×9 k-mesh) to 12 s (9×9×9 k-mesh, spin-polarised) on 16 vCPUs (AMD EPYC), summing to 29 s.", "The learned potential PET-OMat, finite-difference Hessian to precondition DFT's relaxation, 2 runs (2 atoms): 4 to 5 s each on 4 vCPUs (AMD EPYC).", "VASP, PBEsol relaxation, 2 runs (2 atoms, 3 steps): 21 s (1,024 k-points) and 44 s (13×13×13 k-mesh) on 16 vCPUs (AMD EPYC).", "VASP, PBEsol single point with band energies (2 atoms, 9×9×9 k-mesh, bands at 325 k-points): 24 s on 16 vCPUs (AMD EPYC).", "Together these used 32 vCPU-minutes."]}}